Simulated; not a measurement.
{"step": "Ru(Me-amd)2(CO)2* → Ru(Me-amd)2(CO)* + CO*", "covered_by": "Me-amd*, 3 in the cell, or 1.9 a nm²", "abbreviations": {"Me-amd": "N,N'-dimethylacetamidinate, C4H9N2"}, "face": "Ru(0001)", "about": "Part of a network of reactions for the thermal atomic layer deposition of Ru on itself. The slab was cut from the crystal at rev-vdW-DF2's lattice (a = 2.711, c = 4.276 Å), and is 6.4 Å thick, with its lowest 50% of atoms held. In rev-vdW-DF2's tests of this slab with Cl, CO and an adatom, a finer k-mesh than the energies' moved an energy of adsorption by up to 0.01 eV (0.5%), a wider cell (where the site was the same) by 0.01 eV (0.6%), and more held layers by 0.07 eV (3.3%), where the percentages are of those energies' mean size.", "method": "Plane-wave PAW DFT in our DFT code. rev-vdW-DF2 made the structures and vibrations, from starts that learned potentials proposed, and r²SCAN+rVV10, optB88-vdW and RPBE are single points on those structures. optB88-vdW is close kin to rev-vdW-DF2, so their agreement shows little. RPBE has no dispersion, so it binds large fragments too weakly, to the slab and to each other. A star marks what is adsorbed. Energies are electronic, with no zero-point energy unless they say so. PET-MAD ran with D3 dispersion. The slab is Ru100, with its lowest 50 atoms held, in a cell of 1.59 nm² by 27.5 Å, with a dipole correction. Its k-mesh is 2×2 shifted for structures and 3×3 shifted for energies, which are extrapolated from a Gaussian smearing of 0.2 eV. Each energy had a search for lower electronic states. rev-vdW-DF2's also tested for a magnet, and the other methods have spin only where it found one. In a bond or a structure the slab's atoms are marked (s) and the layer's (l), and z is from the slab's highest atom under the layer alone. Atoms count as bonded within 1.22 times the sum of their covalent radii plus 0.1 Å, and hollows of different stacking aren't told apart. Wavenumbers are with the slab held still, so by the reduced mass the stretch of a bond to one of its atoms is too low, by up to about half where that atom is much the lighter. The layer is held still too, so the stretch of a heavy atom's bond to one of its light atoms can be several times too low. The layer's copies are spectators, and whatever the equation names is added to them. Every structure has that same count, which stay whole on the slab but are arranged anew, and its energy is taken against the layer alone, as its own search arranged it, which needn't be the lowest way. What is added can squeeze the spectators into the rest of a small cell, which can cost more than on a wide face at this coverage. Only a metal atom that is added, bare or in a complex, may bond to spectators, and not if one of its ligands is their like. Any other bond to one counts as another species, and so as another step. Whether such a layer would form, or last at a process's temperature, isn't tested here. Each reactant and product is at its lowest found, in a cell of its own with the whole layer. But Ru(Me-amd)2(CO)2* was sought by landing the free molecule, so a lower form may lie behind a barrier. A path may pass through such a form, and the values still count from the given one.", "the_layer_alone_in_rev-vdW-DF2": {"copies_by_their_bonds": {"N to 1 Ru; N to 2 Ru": 2, "N to 1 Ru (×2)": 1}}, "search": "The learned potential PET-MAD began 18 scans and 40 guesses with the bonds half made, tried tops in 64 further arrangements of the spectators, and refined the lowest. A further search put DFT's top on the clean face among the spectators. Another search began from a low pose of Ru(Me-amd)2(CO)2* that DFT had relaxed, and DFT also tried pulling that apart. DFT tried only the lowest few paths, and a lower one may exist. Moves between sites, of the spectators too, are taken to be faster than the step.", "known_errors": ["Against 15 barriers of small molecules on Ru, Rh, Ir and NiAl, derived from measurements (three are those of functionals that match molecular beams, one of them RPBE), the mean absolute error was 0.41 eV (46% of the mean size) in rev-vdW-DF2, 0.50 (55%) in r²SCAN+rVV10, 0.35 (39%) in optB88-vdW and 0.16 (18%) in RPBE. On average rev-vdW-DF2 put the 7 from the gas 0.56 eV (77%) too low, the 5 splittings on the surface 0.29 eV (31%) too low and the 3 recombinations 0.28 eV (22%) too high. In rev-vdW-DF2, 29 differences between them of over 0.2 eV (0.87 on average) were 58% off, and 86% had the right sign. So rev-vdW-DF2 missed our pass mark (0.2 eV and 25%, with differences under 50% off and 85% right in sign). RPBE met it. Trends between faces are barely tested. No measured case had a halogen, a precursor or a large ligand, or was on Mo or a silicide.", "In all 26 whole reactions that were checked against tabulated enthalpies (of metal halides, carbonyls and RuO₄), all four methods put the way from the gaseous precursor to the film too far uphill, by a mean 1.6 to 1.9 eV a molecule (47% to 57% of the mean size). Their spread doesn't show this error, and how it's shared among the steps is unknown.", "That check is of clean faces. Among spectators only two values were checked, water's binding among O on Ru and CO's barrier to burning among O on Rh (with 0.44 of a layer, against the measured 0.5), and the mean absolute error was 0.18 eV (20% of the mean size) in rev-vdW-DF2, 0.33 (37%) in r²SCAN+rVV10, 0.18 (21%) in optB88-vdW and 0.27 (30%) in RPBE. These are too few for a pass.", "A lower arrangement may exist. A fragment that is no step's reactant has seldom had such a start.", "Of 161 random states and tops on covered faces, a search twice as long from another seed found one lower by over 0.1 eV for 29 (18%), by 1.12 eV at most, and only a higher one for 25. It found one for 1 of the 2 that had none.", "In 14 random cases with no spin in the narrower cells, VASP's r²SCAN+rVV10 gave the saddles' heights over their two ends within 0.008 eV of this program's on average (1.0% of their mean size), and 0.04 eV at worst."], "outcome": "On the lowest proposed path DFT found no saddle, and its start relaxed straight to the products. The top is no stationary point: DFT relaxed it with its reacting coordinates held where PET-MAD's path was highest, and with springs on any other bond within the adsorbate that was about to part.", "top_above_the_reactants_eV": {"covered": {"r²SCAN+rVV10": 0.03, "optB88-vdW": 0.2, "RPBE": 0.34}, "clean": {"rev-vdW-DF2": 0.25, "r²SCAN+rVV10": 0.33, "optB88-vdW": 0.25, "RPBE": 0.36}}, "top_above_the_free_molecule_eV": {"covered": {"rev-vdW-DF2": -3.34, "r²SCAN+rVV10": -4.21, "optB88-vdW": -3.4, "RPBE": 2.12, "range": "6.33 eV, 194% of their mean size (0.87 eV without RPBE)", "signs": "differ, but only by RPBE's"}, "clean": {"rev-vdW-DF2": -4.47, "r²SCAN+rVV10": -5.19, "optB88-vdW": -4.36, "RPBE": -0.43}}, "entrance": "PET-MAD pressed the molecule through the layer onto the slab and lifted it off in several ways, and DFT relaxed only the highest point of the lowest one or two, with the height of its centre held and springs that keep its bonds from stretching far, which can raise it. A point whose layer then moved by over 0.8 Å is passed over, so the easiest way in may be lower. It lay 5.3 Å from the slab, and at -0.21 eV against the free molecule in rev-vdW-DF2. So no clear barrier over the gas was seen, but the potential may hide one further in. The layer moved by up to 0.4 Å in that relaxation, so a point further in may lie higher.", "rates": {"about": "By transition-state theory, at kT/h over the highest in free energy of the top and the two sides, with no tunnelling, diffusion or count of equivalent paths. Where two fragments meet, a constant is per site, and is to be multiplied by both coverages. The adsorbate's atoms vibrate harmonically on a rigid slab, with imaginary modes and those under 50 cm⁻¹ raised to that, which understates the entropy of what is loosely bound. They leave out the layer's own vibrations and the entropy of its arrangements. The products apart have no energy here, so no rise to them is counted.", "°C": [200, 300, 400], "forward": {"rev-vdW-DF2_zero_point_change_to_the_top_eV": -0.05, "rev-vdW-DF2_prefactor_over_the_top_at_300_°C_per_s": "5.6e+12", "log10_rate_constant_per_s": {"rev-vdW-DF2": [12.3, 12.4, 12.5], "r²SCAN+rVV10": [13.0, 13.0, 13.0], "optB88-vdW": [11.1, 11.4, 11.7], "RPBE": [9.6, 10.2, 10.6], "range": [3.4, 2.8, 2.4], "range_without_RPBE": [1.9, 1.6, 1.3]}}, "from_the_gas": {"about": "Of an ideal gas that is trapped at every collision, and then either leaves or takes this step, on 15 sites a nm². It assumes a free way to where the path begins, which may be a ready hole in the layer, so the real chance may be orders of magnitude lower.", "collisions_per_site_and_s_at_10_Pa": [4500.0, 4100.0, 3700.0], "log10_chance_per_collision_if_the_way_in_is_free": {"rev-vdW-DF2": [0.0, 0.0, 0.0], "r²SCAN+rVV10": [0.0, 0.0, 0.0], "optB88-vdW": [0.0, 0.0, 0.0], "RPBE": [-36.4, -32.4, -29.6], "range": [36.4, 32.4, 29.6], "range_without_RPBE": [0.0, 0.0, 0.0]}}}, "in_rev-vdW-DF2": {"apart": {"Ru(Me-amd)2(CO)2*": "Ru to 2 Ru; N to 1 Ru (×3); H to 1 Ru; N to 2 Ru; C to 1 Ru"}, "along_the_path": {"top": {"eV_against_the_top_on_the_structures_mesh": 0.0, "parting_Ru1–C34_Å": 2.85, "bonded": "Ru to 3 Ru; N to 1 Ru (×3); N to 2 Ru; C to 3 Ru"}, "after": {"eV_against_the_top_on_the_structures_mesh": -0.04, "parting_Ru1–C34_Å": 3.06, "bonded": "Ru to 3 Ru; N to 1 Ru (×3); H to 1 Ru; N to 2 Ru; C to 3 Ru"}}, "at_the_top": {"bonds_to_the_slab_Å": {"Ru1–Ru(s)": [2.66, 2.8, 3.09], "N6–Ru(s)": [2.12], "N12–Ru(s)": [2.15], "N21–Ru(s)": [2.2, 2.21], "N27–Ru(s)": [2.12], "C34–Ru(s)": [2.03, 2.05, 2.12]}, "own_bonds_Å": {"C2–N6": 1.45, "N6–C7": 1.33, "C7–C8": 1.52, "Ru1–N12": 2.12, "C7–N12": 1.39, "N12–C13": 1.47, "C17–N21": 1.47, "Ru1–C22": 2.12, "N21–C22": 1.44, "C22–C23": 1.51, "Ru1–N27": 2.15, "C22–N27": 1.4, "N27–C28": 1.47, "Ru1–C32": 1.83, "C32–O33": 1.18, "C34–O35": 1.24}, "bader_charge_e": -1.55, "bader_charges_e": {"Ru1": 0.65, "C2": 0.32, "N6": -1.08, "C7": 0.88, "C8": 0.02, "N12": -1.04, "C13": 0.3, "C17": 0.32, "N21": -0.97, "C22": 0.61, "C23": 0.03, "N27": -1.02, "C28": 0.32, "C32": 0.8, "O33": -1.16, "C34": 0.42, "O35": -1.09}, "work_function_eV": {"the_layer_alone": 3.1, "with_it": 3.16}, "wavenumbers_cm-1": "56 68 89 101 113 116 127 132 138 155 167 178 197 205 212 215 227 235 244 250 272 288 290 294 304 305 329 353 374 392 397 402 411 434 440 466 473 500 517 532 542 561 571 591 612 759 791 906 975 987 1007 1007 1023 1046 1077 1080 1086 1092 1095 1107 1117 1123 1145 1195 1286 1294 1326 1345 1349 1372 1383 1388 1389 1393 1403 1411 1412 1423 1427 1430 1434 1443 1447 1457 1466 1476 1853 2688 2850 2872 2892 2902 2910 2946 2950 2954 2958 2992 2999 3006 3006 3015 3055 3077 3079", "to_the_nearest_spectators_Å": ["H14–H(l) 1.93", "O35–H(l) 2.26", "H3–C(l) 2.31"], "structure_Å": "Ru1 0.00 0.00 2.29; C2 -3.81 2.32 2.94; H3 -4.63 2.53 2.26; H4 -4.06 1.42 3.53; H5 -3.70 3.15 3.64; N6 -2.61 2.14 2.13; C7 -1.48 2.05 2.82; C8 -1.50 2.20 4.33; H9 -0.55 1.91 4.78; H10 -1.73 3.24 4.63; H11 -2.28 1.56 4.78; N12 -0.26 2.10 2.15; C13 0.69 3.01 2.79; H14 1.60 3.02 2.18; H15 0.96 2.71 3.82; H16 0.28 4.04 2.80; C17 -3.33 -0.91 2.52; H18 -4.04 -0.32 1.89; H19 -2.96 -0.20 3.27; H20 -3.94 -1.69 3.02; N21 -2.22 -1.48 1.76; C22 -1.12 -1.76 2.65; C23 -1.47 -2.37 3.99; H24 -1.94 -3.36 3.82; H25 -0.58 -2.51 4.61; H26 -2.17 -1.75 4.57; N27 0.05 -2.13 2.01; C28 1.14 -2.78 2.75; H29 1.19 -2.46 3.80; H30 2.10 -2.48 2.28; H31 1.06 -3.87 2.69; C32 0.93 0.02 3.87; O33 1.51 0.07 4.90; C34 2.61 0.53 1.28; O35 3.32 0.18 2.23; Ru(s) -1.52 -0.37 -0.03; Ru(s) -0.15 2.07 0.01; Ru(s) 1.27 -0.33 -0.02; Ru(s) -2.81 2.06 0.02; Ru(s) -2.78 -2.63 -0.03; Ru(s) -0.06 -2.64 -0.05; Ru(s) 2.60 2.07 -0.04; Ru(s) 4.02 -0.33 -0.05; H(l) 3.05 2.90 3.45; H(l) 5.22 -1.03 2.48; C(l) -6.80 3.21 2.64"}}, "notes": ["The two faces' tops are bound in unlike ways, so their difference includes a change of path.", "In RPBE the reactant lies above the free molecule at this structure, so barriers and rates from that state mean little there."], "notes_on_the_results": {"doubts": ["Another path has a saddle in rev-vdW-DF2, at +0.24 eV from this top."]}, "run_times": ["a search for a fragment's layers with the learned potential PET-MAD (220 atoms): 5,787 s on 16 vCPUs (AMD EPYC).", "anneals by molecular dynamics, and relaxations with a learned potential, and not DFT (145 atoms): 132 s on one shared H100.", "relaxations with a learned potential, and not DFT (145 atoms): 2 s on one shared H100.", "rev-vdW-DF2 relaxation of a slab in our DFT code, 4 runs (145 atoms): 208 to 431 s each on 16 vCPUs (AMD EPYC).", "rev-vdW-DF2 single point on a slab in our DFT code, with a search for lower electronic states, 3 runs (145 atoms): 214 to 959 s each on 16 vCPUs (AMD EPYC, Intel Xeon).", "a search for a fragment's poses with the learned potential PET-MAD (135 atoms): 962 s on 16 vCPUs (AMD EPYC).", "a search for a step's saddles with the learned potential PET-MAD, 4 runs (135 to 180 atoms): 674 to 4,349 s each on 16 vCPUs (AMD EPYC, Intel Xeon).", "a search for a fragment's poses among spectators with the learned potential PET-MAD (180 atoms): 2,569 s on 16 vCPUs (AMD EPYC).", "rev-vdW-DF2 search for a saddle and its ends in our DFT code, with the learned potential PET-MAD choosing the steps, 3 runs (180 atoms): 4,182 to 9,325 s each on 16 vCPUs (Intel Xeon).", "r²SCAN+rVV10 single point on a slab in our DFT code, with a search for lower electronic states, 2 runs (145 to 180 atoms): 513 to 718 s each on 16 vCPUs (AMD EPYC, Intel Xeon).", "optB88-vdW single point on a slab in our DFT code, with a search for lower electronic states, 2 runs (145 to 180 atoms): 237 to 612 s each on 16 vCPUs (Intel Xeon).", "RPBE single point on a slab in our DFT code, with a search for lower electronic states, 2 runs (145 to 180 atoms): 109 to 227 s each on 16 vCPUs (AMD EPYC, Intel Xeon).", "a run of our DFT code that needed more memory (180 atoms): 373 s on 16 vCPUs (AMD EPYC).", "rev-vdW-DF2 single point on a slab in our DFT code, with a search for lower electronic states (180 atoms): 884 s on 32 vCPUs (Intel Xeon).", "rev-vdW-DF2 force constants of an adsorbate by finite differences in our DFT code, 6 runs (180 atoms): 1,659 to 5,347 s each on 16 vCPUs (AMD EPYC, Intel Xeon)."]}